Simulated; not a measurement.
{"formula": "K2Pd3As", "space_group": "R-3m", "property": "electric field gradients and quadrupole couplings", "method": {"name": "r²SCAN", "program": "dft", "known_error": "In our tests on 74 crystals, 83 quadrupole couplings of various elements lay typically 10% from the measured ones, and within 25% four times in five, though small ones can be far off."}, "notes": ["The gradients are for atoms at rest. Vzz is the tensor's principal value of largest size. A coupling is the size of eQVzz/h, for the isotope's tabulated quadrupole moment Q (Stone, IAEA, INDC(NDS)-0833, 2021)."], "caution": "Some of these results are doubtful; see the notes after them.", "structure": {"cell": {"a": 5.774, "c": 12.281}, "sites": [["K", "6c", 0, 0, 0.378], ["Pd", "9d", 0.5, 0, 0.5], ["As", "3a", 0, 0, 0]], "relaxed_in": "r²SCAN", "starting_structure": "a calculated one from the Alexandria database"}, "values": {"sites": {"K": {"Vzz_1e21_V_per_m2": 1.46, "asymmetry": 0.0, "isotope": "39K", "quadrupole_coupling_size_MHz": 2.13, "highest_NQR_line_MHz": 1.07}, "Pd": {"Vzz_1e21_V_per_m2": null}, "As": {"Vzz_1e21_V_per_m2": 6.07, "asymmetry": 0.0, "Vzz_axis": "along c", "isotope": "75As", "quadrupole_coupling_size_MHz": 45.7, "highest_NQR_line_MHz": 22.8}}}, "ground_state": {"method": "r²SCAN", "program": "dft", "energy_above_hull_meV_per_atom": 0, "magnetic_order": "none"}, "notes_on_the_results": {"notes": ["In 10²¹ V/m², Vzz comes out as −6.37 (asymmetry 0.49) at Pd. That isn't given as a value, since it's what is left of large parts that cancel, on which our codes have disagreed.", "By Löwdin's projections, As's p orbital along the axis of Vzz holds 1.25 electrons, and the two across it 1.35 each on average. These counts move charge from anions to cations, so they compare only between sites with like neighbours, and to about 0.03 electron. In our tests an imbalance of under 0.2 electron followed the gradient poorly.", "At K, a coarser mesh of k-points may change the gradient by up to a quarter, or by 0.04 × 10²¹ V/m² where it is small."]}, "run_times": {"this_property": ["r²SCAN single point with electric field gradients (6 atoms, 3,872 k-points): 14 s on 16 vCPUs (Intel Xeon).", "r²SCAN single point with electric field gradients (6 atoms, 12×12×12 k-mesh): 30 s on 4 vCPUs (Intel Xeon).", "r²SCAN single point (6 atoms, 784 k-points): 24 s on 4 vCPUs (Intel Xeon).", "Together these used 7.3 vCPU-minutes."]}}